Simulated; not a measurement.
{"formula": "Rb6InS4", "space_group": "P6_3mc", "property": "Bader charges", "method": {"name": "r²SCAN+rVV10, with Bader's analysis of the density", "program": "our DFT code", "known_error": "In our tests on over 100 crystals, our DFT code's and VASP's mean charges of an element differed by 0.01 e in the median, and by about 0.3 e at most, in perchlorates, where our DFT code's match a calculation with all the electrons."}, "notes": ["Sites are numbered by element in the order of the structure's list, and are given only where an element's atoms differ by 0.05 e or more.", "A Bader charge is not an oxidation state: in a salt it's usually smaller, and in an alloy it also counts how the atoms share the space.", "Our own script averages the atoms' charges, and gives any maximum of the density on a bond between two like atoms of a non-metal or metalloid to those atoms."], "caution": "Some of these results are doubtful; see the notes after them.", "structure": {"cell": {"a": 10.569, "c": 7.83}, "sites": [["Rb", "6c", 0.1373, 0.8627, 0], ["Rb", "6c", 0.4717, 0.5283, 0.3095], ["In", "2b", "1/3", "2/3", 0.6994], ["S", "2b", "1/3", "2/3", 0.022], ["S", "6c", 0.2032, 0.7968, 0.5991]], "relaxed_in": "r²SCAN+rVV10", "starting_structure": "a calculated one from the Alexandria database"}, "values": {"mean_charges_e": null}, "ground_state": {"method": "r²SCAN+rVV10", "program": "our DFT code", "energy_above_hull_meV_per_atom": 29, "magnetic_order": "ferromagnetic", "kind_of_order_is_decided_in_this_method": false}, "notes_on_the_results": {"notes": ["A run for this analysis departs from the ground state's: a moment differs by 0.50 μB. So one of the two isn't converged, or they are in different states. For that reason its figures, which follow, don't count as the crystal's values.", "Bader charges, in e, as each element's mean: Rb +0.73, In +1.16 and S −1.34.", "The density has maxima away from the nuclei, whose 0.21 electrons per formula unit belong to no atom.", "Where an element's atoms differ, their charges by site are: Rb1 +0.68 and Rb2 +0.78.", "The atoms' regions have mean volumes, in Å³, of: Rb 31.7, In 19.0 and S 39.8. They leave out 3% of the cell, where the density is under 0.001 electrons per bohr³ or belongs to no atom.", "The remaining notes are on the crystal's structure and ground state.", "The magnetic order is undecided, since a rougher run with opposed spins, which are slight within the atomic spheres, ended near or below parallel spins and wasn't followed up. DFT often gives a metal weak moments that the real one lacks, so this one's may not be real.", "The ground state's Fermi level lies about 1.4 eV above a gap of about 2.1 eV, with 2 electrons between them for every 22 atoms."]}, "run_times": {"this_property": ["Our DFT code, r²SCAN+rVV10 single point with Bader charges (22 atoms, 175 k-points, spin-polarised): 2.8 min on 16 vCPUs (Intel Xeon)."]}}